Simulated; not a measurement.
{"formula": "BaHfF6", "space_group": "Cmme", "property": "quasiparticle band gap", "method": {"name": "G₀W₀ from r²SCAN, without phonons or spin–orbit coupling, but for the values that name the coupling", "program": "dft", "known_error": "We have no test on such halides, and in our tests on 47 oxides of early transition metals G₀W₀ from r²SCAN was 0.3 eV wider than the measured band gaps on average, and 1.2 above the edges of absorption."}, "notes": ["For the gap with spin–orbit coupling, each band edge is moved as the coupling moves it in r²SCAN.", "Excitons absorb light below this gap: in our calculations on halides by 0.1 eV in a network with a narrow gap, as in PbI₂, and by 0.5 to 2.3 eV where the gap is wide or the complexes are separate, as in NaCl, LiF and Cs₂TiBr₆.", "The DFT code gives the quasiparticle levels, and our own scripts extrapolate them in plane waves and k-points and interpolate them onto a denser mesh of k-points.", "Coordinates of k are in the reciprocal axes of the conventional cell."], "values": {"band_gap_eV": 11.63, "gap_type": "indirect, but nearly direct", "valence_top_at": "Γ", "conduction_bottom_at": "zone-boundary point k = (0, 1, 0)", "least_direct_gap_eV": 11.67, "least_direct_gap_at": "zone-boundary point k = (0, 1, 0)", "numerical_error_eV": 0.15, "quasiparticle_weight_at_valence_top": 0.8, "quasiparticle_weight_at_conduction_bottom": 0.87, "gap_between_the_same_states_in_r²SCAN_eV": 8.07, "gap_between_the_same_states_with_bare_exchange_eV": 20.4, "band_gap_with_spin_orbit_eV": 11.5, "least_direct_gap_with_spin_orbit_eV": 11.56}, "structure": {"cell": {"a": 7.578, "b": 11.487, "c": 5.459}, "sites": [["Ba", "4g", 0, 0.25, 0.4375], ["Hf", "4a", 0.25, 0, 0], ["F", "8m", 0, 0.0656, 0.1571], ["F", "16o", 0.1922, 0.1259, 0.7525]], "relaxed_in": "r²SCAN", "starting_structure": "a calculated one from the Materials Project"}, "ground_state": {"method": "r²SCAN", "program": "dft", "energy_above_hull_meV_per_atom": 9, "band_gap_eV": 8.05, "band_gap_with_spin_orbit_eV": 7.92, "magnetic_order": "none"}, "notes_on_the_results": {"notes": ["Other k-points, in another valley or along a flat band, lie so near an edge in energy that whether the gap is direct is too close to tell. Taken at face value, the valence band is 0.02 eV lower at a point near k = (0, 0.5, 0) than at Γ, and the conduction band is 0.02 eV higher at the zone-boundary point k = (0, 0, 0.5) than at the zone-boundary point k = (0, 1, 0).", "On 32 k-points, with the screening and the empty bands cut off at 100 eV, G₀W₀'s gap is an unconverged 11.09 eV. Extrapolating the mesh, from 16 and 32 points, changes that by −0.02 eV. Extrapolating the basis, by runs with harder PAW files and cutoffs of up to 260 eV on a coarser mesh, and by a remainder that is fitted to higher cutoffs in small cells, changes it by +0.56 eV. The numerical error is about ±0.15 eV, mostly from the basis.", "Leaving out phonons usually makes so wide a gap wider than the real one, but G₀W₀ itself can fall short here, and the two errors then partly cancel: against measured gaps with the phonons' narrowing removed, G₀W₀ from r²SCAN was 0.3 eV too narrow in MgO and 0.9 in LiF.", "The remaining notes are on the crystal's structure and ground state.", "The crystal lies 9 meV per atom above another structure of this formula, one built by analogy with a form of BaZrF₆, in space group P2_1/c."]}, "run_times": {"this_property": ["G₀W₀@r²SCAN quasiparticle energies with their ground state, 4 runs (16 atoms): from 11 s (2 k-points, 618 bands, 100 eV screening cutoff) to 57 s (2 k-points, 1,222 bands, 165 eV screening cutoff) on 4 vCPUs (Intel Xeon), summing to 2.4 min.", "G₀W₀@r²SCAN quasiparticle energies with their ground state, 2 runs (16 atoms): 41 s (2 k-points, 2,340 bands, 260 eV screening cutoff) and 53 s (32 k-points, 618 bands, 100 eV screening cutoff) on 16 vCPUs (Intel Xeon).", "r²SCAN single point with band energies (16 atoms, 48 k-points, bands at 7 k-points): 12 s on 4 vCPUs (Intel Xeon).", "r²SCAN+SOC single point with band energies (16 atoms, 48 k-points, with a search for the band edges over many further k-points): 25 s on 16 vCPUs (Intel Xeon).", "Together these used 42 vCPU-minutes."]}}